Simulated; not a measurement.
{"what": "The passage of one Cr atom through monolayer h-BN with a single N vacancy.", "series": ["Metals through monolayer h-BN with a single N vacancy (the metal changes)", "Cr through openings in monolayer h-BN (the opening changes)"], "method": "Plane-wave PAW DFT in our DFT code, with a smooth cutoff about 510 eV, Gaussian smearing of 0.01 eV, a dipole correction and a search for lower electronic states at each minimum and top. Structures, and every value that names no other method, are from r²SCAN+rVV10 on Γ alone, at its own lattice constant. The values of HSE06+rVV10, rev-vdW-DF2, RPBE are single points at those structures, and not their own minima or saddles. HSE06's rVV10 has our DFT code's own fitted damping. RPBE has no dispersion. The periodic cell is neutral, with one guest, and the sheet free-standing, with no substrate, metal film or field. Energies are static, with no zero-point or thermal terms, and with collinear spin and no spin–orbit coupling.", "search": "The learned potential PET-MAD-S 1.6 proposed the structures: it dropped the atom on up to ten spots of each face (or of one, where they're alike) and put it at 16 random places in the sheet, all within 2.3 Å of the defect's middle, and relaxed 15 ways through, of which 1 had its minima relaxed in DFT. The minima and tops given here were then relaxed in r²SCAN+rVV10, with every atom free and the cell fixed, the tops by a climbing elastic band. The atom was also dropped into the widest channel in r²SCAN+rVV10 itself. The path is the lowest over all those hops, which may be joined through copies by symmetry. Hops that looked far lower than the highest weren't climbed. No path was tried on which the atom stays behind in place of one of the sheet's, so a lower route may exist.", "lab_check": "The barriers are unchecked, as we found no measured one for a metal's passage through a known opening. Against related measurements, mostly on supported sheets or bulk crystals, r²SCAN+rVV10 missed two of our marks. Taking a top under the free atom's energy plus 0.3 eV as passable, it gave 4 of 5 reported outcomes (3 of them inferred with DFT's help), but not the only one that was blocked, Au at bilayer silica. For K on graphene it gave a binding 46% (0.46 eV) stronger, and a height just over 7% lower, than those on graphite, against marks of 25% and 7%. It met our marks on 6 bond lengths in graphene's holes (1.2% off on average; 4 are EXAFS fits of N-doped carbon powders) and on adatoms' sites and magnetism (5 of 6 right, but not Co's site).", "known_errors": "The search can miss a lower path or minimum. A second one, with other random starts and twice the effort, moved 5 of 58 random cases' barriers by over 0.1 eV: one down by 0.4 eV (53%), and four up by 8 to 14%. Another learned potential led DFT to a barrier over 0.1 eV lower in 2 of 27 (by 4 to 5%), and to such a deeper minimum in 1 of 28 (by 7% of its binding). Cells about twice as large moved 10 barriers by 0.05 eV on average (1.5% of their mean, but 45% of the smallest), and their binding energies by up to 7%, though the cases that depend most on the k-mesh weren't among them. In 4 cases VASP, on the same structures, differed by up to 0.02 eV in the barrier (at most 8%) and up to 0.13 eV in the binding energy (29% of that one).", "definitions": "A minimum counts if the guest has pulled none of the sheet's atoms from its place and lies within 3.1 Å of the defect's axis, or else only where no other was found. A landing is the lowest such one that an atom dropped from that side relaxed into, which can lie within the sheet, or at which the proposed paths stopped at over 0.5 Å from the middle on that side, if the way from there has the same top. A barrier is the path's top over that landing, so it leaves out the energy to get away again afterwards. The binding energy is the free atom's and the empty sheet's, less that of the deepest minimum that counts, which needn't lie on the path. A height is over the sheet's middle plane, as that lies about the atom. The solid metal is antiferromagnetic bcc Cr.", "empty_sheet": {"cell": "B36N35", "unstrained_lattice_constant_A": 2.499, "faces_are_alike": false, "widest_straight_channel_radius_to_the_nuclei_A": 1.39, "buckling_A": 0.49, "cell_moment_muB": {"r²SCAN+rVV10": 1.0, "HSE06+rVV10": 1.0, "rev-vdW-DF2": 1.0, "RPBE": 1.0}, "highest_filled_and_lowest_empty_level_from_the_upper_vacuum_eV": {"r²SCAN+rVV10": [-3.67, -2.22], "HSE06+rVV10": [-3.92, -2.13]}, "about": "This is the lowest form that was found from starts near the plain cut. One whose atoms have hopped to other sites could be lower.", "largest_move_as_the_opening_relaxed_A": 0.35}, "free_atom_moment_muB": {"r²SCAN+rVV10": 6.0, "HSE06+rVV10": 6.0, "rev-vdW-DF2": 6.0, "RPBE": 6.0}, "energies": {"barrier_from_above_eV": {"r²SCAN+rVV10": 2.58, "HSE06+rVV10": 2.71, "rev-vdW-DF2": 2.59, "RPBE": 2.66}, "barrier_from_below_eV": {"r²SCAN+rVV10": 2.58, "HSE06+rVV10": 2.71, "rev-vdW-DF2": 2.59, "RPBE": 2.66}, "binding_energy_eV": {"r²SCAN+rVV10": 1.98, "HSE06+rVV10": 1.62, "rev-vdW-DF2": 2.4, "RPBE": 1.82}, "top_over_the_free_atom_eV": {"r²SCAN+rVV10": 0.6, "HSE06+rVV10": 1.09, "rev-vdW-DF2": 0.19, "RPBE": 0.84}, "deepest_minimum_over_the_solid_metal_eV": {"r²SCAN+rVV10": 1.77}, "top_over_the_solid_metal_eV": {"r²SCAN+rVV10": 4.35}, "deepest_minimum_over_an_adatom_on_the_perfect_sheet_eV": {"r²SCAN+rVV10": -1.72, "HSE06+rVV10": -1.43, "rev-vdW-DF2": -2.16, "RPBE": -1.95}, "top_over_an_adatom_on_the_perfect_sheet_eV": {"r²SCAN+rVV10": 0.86, "HSE06+rVV10": 1.28, "rev-vdW-DF2": 0.43, "RPBE": 0.7}}, "agreement": {"barrier_from_above": "The 4 functionals span 0.13 eV (5% of r²SCAN+rVV10's value), and agree on the sign.", "binding_energy": "The 4 functionals span 0.78 eV (39% of r²SCAN+rVV10's value), and agree on the sign.", "top_over_the_free_atom": "The 4 functionals span 0.90 eV (150% of r²SCAN+rVV10's value), and agree on the sign."}, "rates": {"about": "log₁₀ of the passages a second of an atom at the upper landing, by Arrhenius's law with an assumed, and not calculated, attempt frequency of 10¹³ per second. It leaves out getting away on the far side, and the atom's leaving by easier ways.", "at_100_C": {"r²SCAN+rVV10": -21.8, "HSE06+rVV10": -23.6, "rev-vdW-DF2": -22.0, "RPBE": -22.9, "spread_in_decades": 1.8}, "at_400_C": {"r²SCAN+rVV10": -6.3, "HSE06+rVV10": -7.3, "rev-vdW-DF2": -6.4, "RPBE": -6.9, "spread_in_decades": 1.0}}, "landing_from_above": {"height_A": 1.61, "nearest_neighbours_A": {"B": [2.03, 2.03, 2.04]}, "guest_hirshfeld_moment_muB": 2.78, "guest_bader_charge_e": 0.52, "largest_move_of_a_sheet_atom_A": 0.96, "cell_moment_muB": {"r²SCAN+rVV10": 3.0, "HSE06+rVV10": 3.0, "rev-vdW-DF2": 3.0, "RPBE": 3.0}, "highest_filled_and_lowest_empty_level_from_the_upper_vacuum_eV": {"r²SCAN+rVV10": [-3.93, -2.53], "HSE06+rVV10": [-4.3, -2.31]}}, "landing_from_below": {"height_A": -1.61, "nearest_neighbours_A": {"B": [2.03, 2.03, 2.03]}, "guest_hirshfeld_moment_muB": 2.78, "guest_bader_charge_e": 0.52, "largest_move_of_a_sheet_atom_A": 0.78, "cell_moment_muB": {"r²SCAN+rVV10": 3.0, "HSE06+rVV10": 3.0, "rev-vdW-DF2": 3.0, "RPBE": 3.0}, "highest_filled_and_lowest_empty_level_from_the_upper_vacuum_eV": {"r²SCAN+rVV10": [-4.46, -3.05], "HSE06+rVV10": [-4.87, -2.88]}}, "top_of_the_path": {"height_A": -0.53, "nearest_neighbours_A": {"N": [1.88, 2.25], "B": [1.95, 2.02, 2.25]}, "guest_hirshfeld_moment_muB": 2.43, "guest_bader_charge_e": 0.99, "sheet_bonds_opened": ["B–N from 1.46 to 3.14 Å"], "largest_move_of_a_sheet_atom_A": 2.35, "cell_moment_muB": {"r²SCAN+rVV10": 3.0, "HSE06+rVV10": 3.0, "rev-vdW-DF2": 1.0, "RPBE": 3.0}, "highest_filled_and_lowest_empty_level_from_the_upper_vacuum_eV": {"r²SCAN+rVV10": [-4.0, -2.99], "HSE06+rVV10": [-4.73, -2.32]}, "energy_of_bending_the_sheet_alone_eV": 6.29}, "path": {"about": "From above to below, in r²SCAN+rVV10. Energies count from the landing from above, and the images' include the smearing's entropy.", "steps": [{"minimum_eV": 0.0, "height_A": 1.61, "nearest_neighbours_A": {"B": [2.03, 2.03, 2.04]}}, {"hop": "climbed", "top_eV": 2.29, "images_height_A": [1.61, 1.58, 1.39, 1.22, 1.14, 0.74, 0.66], "images_eV": [0.0, 0.14, 1.28, 2.29, 1.99, 0.51, 0.43], "images_cell_moment_muB": [3.0, 3.0, 1.0, 1.0, 1.0, 1.0, 1.0]}, {"minimum_eV": 0.43, "height_A": 0.66, "nearest_neighbours_A": {"N": [1.8, 1.8], "B": [1.8, 2.42, 2.42]}}, {"hop": "climbed", "top_eV": 2.41, "images_height_A": [0.66, 0.68, 0.74, 1.05, 0.7, 0.0], "images_eV": [0.43, 0.44, 0.52, 1.88, 2.41, 2.27], "images_cell_moment_muB": [1.0, 1.0, 1.0, 1.0, 1.0, 1.0]}, {"minimum_eV": 2.27, "height_A": 0.0, "nearest_neighbours_A": {"B": [1.82, 1.95, 2.23, 2.33], "N": [1.85, 2.09, 2.29]}}, {"hop": "climbed", "top_eV": 2.58, "images_height_A": [0.0, -0.53, -0.81, -1.07, -1.44, -1.58, -1.61], "images_eV": [2.27, 2.58, 2.44, 2.47, 1.36, 0.1, 0.0], "images_cell_moment_muB": [1.0, 3.0, 3.0, 3.0, 3.0, 3.0, 3.0]}, {"minimum_eV": 0.0, "height_A": -1.61, "nearest_neighbours_A": {"B": [2.03, 2.03, 2.03]}}], "crosses_this_far_from_the_axis_A": 1.0}, "structures": {"about": "Cartesian positions in Å, from r²SCAN+rVV10, of the guest and of 24 of the sheet's atoms about its way.", "cell": [[14.996, 0.0, 0.0], [-7.498, 12.987, 0.0], [0.0, 0.0, 14.0]], "empty": ["B -1.09 0.70 0.12", "B -2.47 2.87 -0.01", "N -1.21 2.15 -0.03", "B 1.24 -3.60 -0.13", "B 0.00 -1.43 -0.35", "N 1.23 -2.14 -0.17", "B 1.09 0.70 0.12", "N 2.39 0.00 0.14", "B 0.00 2.91 -0.05", "N 1.21 2.15 -0.03", "N 0.00 4.34 -0.08", "B 2.47 -1.44 0.01", "N 3.73 -2.16 0.04", "B 3.68 0.71 0.12", "N 4.96 0.00 0.12", "B 2.47 2.87 -0.01", "N 3.72 2.15 0.07", "N 2.49 4.32 -0.05", "B -3.68 0.71 0.12", "N -2.39 0.00 0.14", "N -3.72 2.15 0.07", "B -1.24 -3.60 -0.13", "B -2.47 -1.44 0.00", "N -1.23 -2.14 -0.17"], "landing_from_above": ["Cr 0.00 0.00 1.95", "B -1.33 0.77 0.61", "B -2.50 2.89 0.06", "N -1.26 2.18 0.27", "B 1.25 -3.61 0.06", "B 0.00 -1.53 0.61", "N 1.26 -2.18 0.27", "B 1.33 0.77 0.61", "N 2.52 0.00 0.27", "B 0.00 2.89 0.20", "N 1.26 2.18 0.27", "N 0.00 4.32 0.02", "B 2.50 -1.44 0.21", "N 3.75 -2.16 0.02", "B 3.76 0.72 0.06", "N 5.00 0.00 -0.05", "B 2.50 2.89 0.06", "N 3.75 2.17 0.02", "N 2.50 4.33 -0.05", "B -3.75 0.72 0.06", "N -2.52 0.00 0.27", "N -3.75 2.17 0.02", "B -1.25 -3.61 0.06", "B -2.50 -1.44 0.21", "N -1.26 -2.18 0.27"], "landing_from_below": ["Cr 0.00 0.00 -1.95", "B -1.33 0.77 -0.62", "B -2.50 2.89 -0.06", "N -1.26 2.18 -0.27", "B 1.25 -3.61 -0.06", "B 0.00 -1.53 -0.61", "N 1.26 -2.18 -0.27", "B 1.33 0.77 -0.61", "N 2.52 0.00 -0.27", "B 0.00 2.89 -0.21", "N 1.26 2.18 -0.27", "N 0.00 4.32 -0.02", "B 2.50 -1.44 -0.21", "N 3.75 -2.16 -0.02", "B 3.76 0.72 -0.06", "N 5.00 0.00 0.05", "B 2.50 2.89 -0.06", "N 3.75 2.17 -0.02", "N 2.50 4.33 0.05", "B -3.75 0.72 -0.06", "N -2.52 0.00 -0.27", "N -3.75 2.17 -0.02", "B -1.25 -3.61 -0.06", "B -2.50 -1.44 -0.21", "N -1.26 -2.18 -0.27"], "top_of_the_path": ["Cr 0.50 0.78 -0.80", "B -1.32 0.70 0.05", "B -2.52 2.90 0.17", "N -1.25 2.16 0.15", "B 1.24 -3.59 0.01", "B 0.02 -1.38 -0.37", "N 1.25 -2.15 -0.13", "B 1.84 0.01 -2.00", "N 2.58 -0.11 -0.76", "B 0.01 2.93 0.24", "N 1.23 2.23 0.15", "N -0.02 4.37 0.27", "B 2.52 -1.50 -0.26", "N 3.76 -2.17 -0.02", "B 3.76 0.72 -0.39", "N 4.99 0.00 -0.18", "B 2.47 2.89 -0.01", "N 3.72 2.15 -0.23", "N 2.50 4.34 0.08", "B -3.78 0.73 0.11", "N -2.54 0.00 0.08", "N -3.76 2.18 0.14", "B -1.25 -3.57 -0.11", "B -2.50 -1.44 -0.08", "N -1.23 -2.12 -0.23"]}, "run_times": ["relaxation with r²SCAN+rVV10 in our DFT code (2 atoms): 4 s on 8 vCPUs (AMD EPYC).", "starting structures, relaxed by the learned potential PET-MAD-S 1.6 (71 atoms): 65 s on 4 vCPUs (AMD EPYC).", "r²SCAN+rVV10 relaxations in our DFT code, with searches for lower electronic states, 23 runs (71 to 72 atoms): 63 to 387 s each on 16 vCPUs (AMD EPYC, Intel Xeon).", "a search for resting places and paths, by the learned potential PET-MAD-S 1.6 (72 atoms): 584 s on 8 vCPUs (AMD EPYC).", "r²SCAN+rVV10 climbing elastic band in our DFT code, with a search for lower electronic states at its top, 3 runs (72 atoms): 621 to 1,297 s each on 16 vCPUs (AMD EPYC).", "single points in our DFT code, with searches for lower electronic states, by r²SCAN+rVV10, rev-vdW-DF2, RPBE, 5 runs (1 to 72 atoms): 37 to 195 s each on 16 vCPUs (AMD EPYC).", "HSE06+rVV10 single point in our DFT code, started from r²SCAN+rVV10's, with searches for lower electronic states, 4 runs (71 to 72 atoms): 18 to 29 s each on one H200.", "single points in our DFT code, with searches for lower electronic states, by r²SCAN+rVV10 (71 atoms): 87 s on 16 vCPUs (AMD EPYC).", "HSE06+rVV10 single point in our DFT code, started from r²SCAN+rVV10's, with searches for lower electronic states (1 atoms): 13 s on one H100.", "r²SCAN+rVV10 relaxation of the solid metal in our DFT code (2 atoms): 12 s on 8 vCPUs (AMD EPYC)."]}